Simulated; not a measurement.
{"material": "amorphous Si₆₁Sr₃₉ oxide", "family": "silicate glasses and oxynitrides", "design": {"base": "Si", "second": "Sr", "second_percent": 39, "third": null, "third_percent": 0, "fourth": null, "fourth_percent": 0, "nitrogen": 0}, "nominal_atomic_percent": {"O": 61.69, "Si": 23.37, "Sr": 14.94}, "method": "One cell of this glass, which learned potentials quenched from the melt and DFT then relaxed. One cell's values scatter about the glass's. Springs kept the hot anions from pairing. So fast a quench leaves more disorder than a real glass has, and the composition may really crystallise or unmix. VASP then calculated the cells in r²SCAN+rVV10 at one k-point, without spin. A learned potential proposes how the ions follow a strain or a field, and directions in which it slides are pinned. That can leave one cell's modulus a fifth too high. The moduli are Voigt's averages, an upper bound. Neighbours are counted within 1.32 times the cation's usual distance to its three nearest anions, and their means are over the cations. The mean bond length averages each kind of bond's median. The formation energy is from the elements' crystals and molecules, with no correction. The electrons' responses are plain r²SCAN's. The spectrum is of independent electrons on a finer mesh, with the empty bands raised by HSE06's shift. Tauc's line is fitted where α is 30,000 to 200,000 per cm, and no gap is given where it ends well below the cells' lowest transitions. The index is at 633 nm, from ε∞ in a finite field, with that spectrum's dispersion.", "check_against_measurements": {"summary": "Against measurements on dense films and bulk glasses of oxides and oxynitrides, this method's mean error, and its root-mean-square error in a change, were: density 1% low and 5% (45 cases); Young's modulus 18% low and 21% (29 cases); index 1% high and 3% (34 cases); dielectric constant κ 3% low and 37% (76 cases); Tauc gap 13% low and 23% (31 cases, and 1 with no value). Over amorphous materials of all sorts, they were 1% high and 2% for 50 bond lengths, and 1% high and 13% for 53 coordination numbers. No formation energy or thermal conductivity was compared.", "properties": {"density": {"bar": "met", "least_change_taken_as_resolved": "12%"}, "Young's modulus": {"bar": "missed, with an error in a change of 21% (23% among films), against a bar of 11% and 64% for predicting no change", "least_change_taken_as_resolved": "26%"}, "refractive index": {"bar": "missed, with an error in a change of 4.1% among films, against a bar of 3.5% and 19% for predicting no change", "least_change_taken_as_resolved": "7%"}, "dielectric constant κ": {"bar": "missed, with an error in a change of 37% (45% among films), against a bar of 15% and 90% for predicting no change", "least_change_taken_as_resolved": "57%"}, "Tauc gap": {"bar": "missed, with an error in a change of 23%, against a bar of 9% and 39% for predicting no change", "least_change_taken_as_resolved": "26%"}, "mean bond length": {"bar": "missed, with an error in a change of 2.7% among films, against a bar of 2% and 22% for predicting no change", "least_change_taken_as_resolved": "4%"}, "mean coordination number": {"bar": "missed, with an error in a change of 13% (15% among films), against a bar of 10% and 69% for predicting no change", "least_change_taken_as_resolved": "17%"}}}, "atoms_in_the_cell": {"O": 61, "Si": 23, "Sr": 15}, "density_g_per_cm3": 3.324, "youngs_modulus_gpa": 65.514, "mean_coordination": 5.211, "mean_bond_length_angstrom": 2.158, "formation_energy_ev_per_atom": -3.154, "static_dielectric_constant": 7.764, "refractive_index": 1.602, "tauc_gap_ev": 6.19, "bulk_modulus_gpa": 51.543, "shear_modulus_gpa": 25.429, "electronic_dielectric_constant": 2.528, "hse06_gap_between_levels_at_gamma_ev": 5.603, "failures": [], "structure_from_the_learned_potential": {"cubic_cell_side_angstrom": 11.417, "positions_angstrom": {"O": [[9.002, 5.646, 7.578], [2.496, 9.092, 6.696], [4.244, 6.383, 7.859], [8.114, 4.907, 4.254], [2.389, 4.696, 8.59], [7.573, 10.423, 2.916], [11.158, 6.72, 10.168], [0.504, 0.515, 10.624], [6.17, 6.158, 5.447], [9.928, 10.107, 10.949], [6.248, 9.924, 5.279], [7.86, 1.696, 3.811], [6.117, 1.84, 8.061], [1.818, 3.088, 6.51], [7.162, 3.402, 9.908], [2.626, 6.784, 4.792], [2.898, 2.506, 3.526], [10.278, 4.521, 2.915], [10.098, 0.563, 4.099], [6.6, 7.858, 0.779], [0.116, 5.081, 0.727], [0.37, 10.884, 6.024], [0.912, 9.888, 0.811], [1.936, 7.087, 0.094], [4.729, 4.626, 9.892], [4.73, 1.866, 5.739], [1.188, 2.493, 9.099], [7.315, 1.222, 1.343], [3.032, 9.277, 9.252], [5.616, 0.286, 3.23], [5.16, 8.948, 3.092], [7.59, 0.75, 9.762], [10.584, 0.315, 1.512], [6.264, 4.405, 0.796], [11.337, 7.056, 7.296], [5.435, 9.179, 7.949], [0.622, 9.878, 8.402], [11.164, 9.713, 3.122], [6.806, 3.616, 6.241], [10.512, 5.505, 5.383], [10.807, 0.834, 8.179], [3.787, 6.463, 2.372], [5.027, 10.314, 10.507], [9.599, 9.969, 7.389], [0.709, 2.935, 2.095], [11.279, 4.379, 7.731], [1.177, 0.577, 3.201], [9.779, 3.022, 5.07], [8.595, 1.121, 6.321], [4.991, 7.756, 10.162], [7.537, 8.409, 9.721], [6.918, 5.966, 10.186], [5.201, 1.906, 10.677], [11.057, 7.585, 1.351], [2.765, 1.445, 1.145], [1.77, 8.17, 2.776], [5.611, 4.176, 3.847], [10.123, 2.476, 10.092], [4.528, 3.841, 7.38], [1.401, 5.41, 3.018], [2.73, 0.122, 7.932]], "Si": [[1.319, 3.619, 7.906], [11.098, 11.374, 3.033], [4.021, 4.932, 8.454], [2.459, 6.682, 3.202], [6.447, 1.849, 9.705], [7.191, 0.615, 2.804], [9.076, 1.542, 4.894], [5.523, 2.677, 6.798], [0.345, 4.499, 2.203], [0.406, 6.622, 0.179], [6.574, 7.52, 10.651], [4.714, 9.215, 9.374], [10.515, 5.707, 7.056], [6.187, 4.557, 10.632], [2.236, 10.037, 7.967], [1.933, 1.867, 2.428], [10.974, 10.795, 7.394], [6.063, 10.107, 3.712], [9.674, 4.505, 4.428], [11.128, 10.883, 0.184], [11.308, 1.588, 9.534], [0.496, 8.796, 1.961], [6.63, 4.679, 4.974]], "Sr": [[3.342, 4.28, 5.023], [7.48, 10.42, 0.024], [7.253, 10.844, 7.353], [8.924, 2.973, 7.92], [4.504, 8.148, 5.788], [3.177, 0.755, 10.287], [1.834, 7.111, 8.93], [0.594, 8.441, 5.412], [8.873, 2.907, 0.596], [2.47, 0.909, 5.63], [4.936, 2.527, 1.884], [6.823, 6.759, 7.728], [9.902, 8.384, 9.181], [6.146, 6.373, 2.589], [3.842, 8.503, 0.947]]}}, "structure_relaxed_by_dft": {"cubic_cell_side_angstrom": 11.362, "positions_angstrom": {"O": [[8.945, 5.615, 7.515], [2.477, 9.037, 6.668], [4.231, 6.362, 7.819], [8.085, 4.895, 4.231], [2.375, 4.686, 8.553], [7.55, 10.39, 2.905], [11.083, 6.654, 10.094], [0.506, 0.508, 10.571], [6.129, 6.135, 5.402], [9.873, 10.047, 10.884], [6.236, 9.867, 5.263], [7.814, 1.72, 3.803], [6.097, 1.812, 8.031], [1.818, 3.069, 6.472], [7.14, 3.391, 9.852], [2.6, 6.736, 4.788], [2.871, 2.497, 3.51], [10.225, 4.484, 2.886], [10.033, 0.558, 4.091], [6.593, 7.852, 0.772], [0.124, 5.022, 0.701], [0.375, 10.847, 5.982], [0.902, 9.825, 0.804], [1.912, 7.057, 0.087], [4.702, 4.62, 9.879], [4.713, 1.85, 5.702], [1.191, 2.481, 9.062], [7.267, 1.248, 1.333], [3.009, 9.251, 9.223], [5.576, 0.29, 3.226], [5.13, 8.904, 3.075], [7.572, 0.735, 9.732], [10.518, 0.309, 1.504], [6.285, 4.398, 0.81], [11.286, 7.036, 7.267], [5.386, 9.129, 7.895], [0.614, 9.851, 8.366], [11.076, 9.641, 3.104], [6.783, 3.604, 6.218], [10.486, 5.504, 5.34], [10.736, 0.843, 8.138], [3.78, 6.426, 2.366], [5.018, 10.277, 10.459], [9.55, 9.909, 7.325], [0.684, 2.875, 2.07], [11.22, 4.357, 7.691], [1.175, 0.534, 3.184], [9.746, 3.015, 5.071], [8.537, 1.117, 6.316], [4.961, 7.719, 10.117], [7.492, 8.395, 9.643], [6.903, 5.949, 10.128], [5.18, 1.916, 10.643], [10.971, 7.514, 1.339], [2.761, 1.403, 1.137], [1.743, 8.109, 2.766], [5.589, 4.143, 3.814], [10.071, 2.482, 10.064], [4.519, 3.81, 7.374], [1.408, 5.349, 2.995], [2.737, 0.139, 7.883]], "Si": [[1.315, 3.603, 7.869], [11.028, 11.303, 3.027], [4.008, 4.914, 8.429], [2.446, 6.632, 3.196], [6.429, 1.835, 9.672], [7.149, 0.637, 2.795], [9.022, 1.542, 4.891], [5.507, 2.652, 6.77], [0.35, 4.444, 2.179], [0.386, 6.563, 0.16], [6.55, 7.499, 10.591], [4.687, 9.176, 9.329], [10.468, 5.686, 7.015], [6.176, 4.542, 10.589], [2.225, 10.004, 7.927], [1.921, 1.829, 2.414], [10.912, 10.754, 7.348], [6.042, 10.061, 3.698], [9.64, 4.489, 4.407], [11.072, 10.824, 0.179], [11.249, 1.589, 9.497], [0.473, 8.727, 1.944], [6.603, 4.653, 4.942]], "Sr": [[3.34, 4.26, 5.003], [7.459, 10.37, 0.054], [7.211, 10.775, 7.35], [8.881, 2.969, 7.895], [4.474, 8.107, 5.745], [3.165, 0.758, 10.236], [1.825, 7.091, 8.874], [0.577, 8.404, 5.379], [8.849, 2.938, 0.635], [2.467, 0.905, 5.579], [4.912, 2.54, 1.869], [6.795, 6.748, 7.666], [9.847, 8.343, 9.126], [6.141, 6.37, 2.59], [3.811, 8.471, 0.943]]}}, "run_times": ["melt and quench on the learned potential PET-MAD-S 1.6, 6 runs (99 to 102 atoms): 4,950 to 6,303 s each on 4 vCPUs (AMD EPYC).", "r²SCAN+rVV10 relaxation in VASP, 6 runs (99 to 102 atoms): 236 to 818 s each on 16 vCPUs (AMD EPYC, Intel Xeon).", "r²SCAN response to a field in VASP, 4 runs (99 to 102 atoms): 715 to 2,137 s each on 16 vCPUs (AMD EPYC, Intel Xeon).", "r²SCAN response to a field in VASP (again, by damped steps, as the Born charges had missed their sum rule) (99 atoms): 1,037 s on 16 vCPUs (AMD EPYC).", "r²SCAN+rVV10 force constants in VASP, 4 runs (99 to 102 atoms): 512 to 651 s each on 16 vCPUs (AMD EPYC, Intel Xeon).", "r²SCAN+rVV10 elastic constants in VASP, 6 runs (99 to 102 atoms): 709 to 1,229 s each on 16 vCPUs (AMD EPYC, Intel Xeon).", "HSE06 levels in VASP, 4 runs (99 to 102 atoms): 155 to 269 s each on 16 vCPUs (AMD EPYC, Intel Xeon).", "r²SCAN optical spectrum in VASP, 4 runs (99 to 102 atoms): 452 to 898 s each on 16 vCPUs (AMD EPYC, Intel Xeon)."]}